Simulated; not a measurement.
{"subject": "Segregation of P in place of Ni to the coincidence interface of Si-terminated NiSi2(111) with N-terminated TiN(111)", "series": ["Guests in place of Ni at the coincidence interface of Si-terminated NiSi2(111) with N-terminated TiN(111), in which the guest changes", "P in place of Ni at the interfaces of NiSi2 (fluorite), in which the other material or the faces that meet changes"], "method": "Plane-wave PAW r²SCAN, at a cutoff of 510 eV, with no spin–orbit coupling, zero-point energy or entropy. The periodic cell has 192 sites and one guest for every 0.88 nm² of the interface, 10.1 Å from its images. Its size is fixed, and its second interface, whose atoms are held, is 16.2 Å away across the NiSi2. The learned potential PET-MAD proposed forms at the interface from 47 starts. r²SCAN relaxed 6 of those forms, mostly the likeliest to be lowest. The perfect crystal, in a cell of 96 sites, was searched likewise. Throughout, the perfect crystal included, the guest replaces one Ni atom. It may prefer another sort of site, which isn't compared here. A guest beside a vacancy wasn't tried, and a large one may lie lower there. Nor was it tried on the sites of the TiN or inside that, where it may lie lower. Relaxations ran to 0.015 eV/Å, looser than the program's default, on 4 k-points with a Gaussian smearing of 0.25 eV. Each energy is a single point on 27 k-points, at a smearing of 0.15 eV, with a search for lower electronic states, extrapolated to no smearing. In those the program solves a few k-points and interpolates to the rest, which isn't its default, and the search's trials take a coarser mesh. The other cells' meshes are about as dense. The other methods are such single points on r²SCAN's lowest structures, scaled to their own volume of NiSi2: PBEsol (480 eV, lengths × 1.0007) and RPBE (480 eV, lengths × 1.0174). Neighbours are an element's atoms up to 1.25 times as far as its nearest. A segregation energy is a form's energy less that of the guest's lowest form in the perfect crystal, so a negative one means that the interface binds it. Whether the guest would dissolve or precipitate isn't tested.", "known_errors": "In our tests on 6 cases at interfaces, twice the area moved the lowest segregation energy by 0.04 eV on average (8% of the mean size, and at most 0.11 eV), and the change in the work of separation by 0.07 eV on average (8% of the mean size, and at most 0.18 eV). Harder searches on other potentials found a form over 0.05 eV lower, in the bulk or at the interface, in none of 20 random cases, and on the faces in 4 of 20. None of those tests had a compound wire or SiO2. ", "lab_check": "Too few measurements could be compared to pass or fail our segregation energies at interfaces. Against the only one, a loosely measured enthalpy at Al's interface with Al₂O₃, r²SCAN bound the guest too weakly, by 57% of the measured size.", "clean_interface": {"method": "r²SCAN", "surface_cells_of_wire_and_partner": [7, 12], "angle_between_their_shortest_lattice_vectors_deg": 10.9, "wire_strain_percent": 0, "partner_principal_strains_percent": [-2.8, -2.8], "wire_thickness_A": 16.2, "partner_thickness_A": 8.8, "wire_atoms_in_a_full_layer": 21, "wire_atoms_added_at_the_interface": 3, "wires_outer_layers": [{"atoms": 24, "spacing_from_the_partners_first_layer_A": 2.59}], "pairs_across_the_interface": {"Ni-N": {"shortest_A": 3.07}, "Ni-Ti": {"shortest_A": 3.98}, "Si-N": {"shortest_A": 1.75, "within_2.18_A": {"pairs_per_nm2": 18.2, "mean_A": 1.8}}, "Si-Ti": {"shortest_A": 2.71, "within_3.25_A": {"pairs_per_nm2": 17.1, "mean_A": 2.85}}}, "a_layer_of_the_wire": "It has 3 planes, over which its values are means. The outermost plane is 1.34 Å from the partner's first layer.", "work_of_parting_one_layer_within_the_wire_J_m2": 2.46, "doubts": ["Some of these results are doubtful; see the notes after them."], "found_by": "learned potentials' searches over translations and the number of the wire's formula units, with the lowest forms relaxed in r²SCAN. The orientation and termination were chosen, and the interface was kept sharp.", "antisites": "The clean interface already has Si on a site of the crystal's Ni (1.7 Å from the plane) and Ni on a site of the crystal's Si (4.1 Å from the plane). Sites here are named by their atoms in the clean cell. So a guest or vacancy in such an atom's place is really on the other sublattice, and its binding includes that antisite's removal, while the other element in its place restores the crystal's order.", "notes_on_the_results": {"doubts": ["At this strain the bare N-terminated face is metastable. "]}}, "in_the_perfect_crystal": [{"form": "in place of Ni", "r²SCAN": {"site_without_the_guest": {"neighbours": "8 Si at a mean 2.33 Å", "Voronoi_volume_A3": 11.0}, "guest_to_neighbours_A": {"Si": [2.44, 2.44, 2.44, 2.44, 2.44, 2.44, 2.44, 2.44]}, "guest_Voronoi_volume_A3": 12.5, "largest_move_of_the_host_A": 0.11, "guest_Bader_charge_e": -1.25}}], "at_the_interface": [{"form": "in place of Ni, 2.2 Å from the plane (the roomiest site)", "such_places_per_nm2": 1.14, "r²SCAN": {"site_without_the_guest": {"neighbours": "6 Si at a mean 2.31 Å", "Voronoi_volume_A3": 13.5}, "guest_off_that_site_A": 0.51, "guest_to_neighbours_A": {"Si": [2.28, 2.28, 2.35, 2.42, 2.81], "N": [2.96, 3.24, 3.31]}, "guest_Voronoi_volume_A3": 15.8, "largest_move_of_the_host_A": 0.4, "guest_Bader_charge_e": -1.55, "segregation_energy_eV": -2.57}}, {"form": "off its site, 2.2 Å from the plane, with one Ni site left empty 1.7 Å away", "such_places_per_nm2": 1.14, "r²SCAN": {"site_without_the_guest": {"neighbours": "6 Si at a mean 2.32 Å, 1 Ni at a mean 2.53 Å and 3 N at a mean 3.40 Å", "Voronoi_volume_A3": 12.7}, "guest_off_that_site_A": 1.73, "guest_to_neighbours_A": {"Si": [2.18, 2.35, 2.4, 2.57], "Ni": [2.3, 2.36]}, "guest_Voronoi_volume_A3": 14.6, "largest_move_of_the_host_A": 0.31, "guest_Bader_charge_e": -1.28, "segregation_energy_eV": -2.07}}, {"form": "in place of Ni, 2.4 Å from the plane", "such_places_per_nm2": 1.14, "r²SCAN": {"site_without_the_guest": {"neighbours": "7 Si at a mean 2.32 Å", "Voronoi_volume_A3": 12.1}, "guest_off_that_site_A": 0.58, "guest_to_neighbours_A": {"Si": [2.27, 2.32, 2.32, 2.36, 2.63, 2.8], "N": [3.03, 3.18, 3.24]}, "guest_Voronoi_volume_A3": 14.6, "largest_move_of_the_host_A": 0.3, "guest_Bader_charge_e": -1.59, "segregation_energy_eV": -1.85}}, {"form": "in place of Ni, 2.3 Å from the plane", "such_places_per_nm2": 1.14, "r²SCAN": {"site_without_the_guest": {"neighbours": "5 Si at a mean 2.25 Å and 3 Ni at a mean 2.56 Å", "Voronoi_volume_A3": 11.8}, "guest_off_that_site_A": 0.31, "guest_to_neighbours_A": {"Si": [2.13, 2.46, 2.5, 2.51, 2.53], "Ni": [2.26, 2.29]}, "guest_Voronoi_volume_A3": 13.3, "largest_move_of_the_host_A": 0.26, "guest_Bader_charge_e": -1.29, "segregation_energy_eV": -1.8}}, {"form": "off its site, 2.0 Å from the plane, with one Ni site left empty 1.9 Å away", "such_places_per_nm2": 1.14, "r²SCAN": {"site_without_the_guest": {"neighbours": "7 Si at a mean 2.34 Å", "Voronoi_volume_A3": 12.5}, "guest_off_that_site_A": 1.87, "guest_to_neighbours_A": {"Si": [2.27, 2.34, 2.35, 2.4], "Ni": [2.29, 2.6], "N": [2.87, 3.28, 3.37]}, "guest_Voronoi_volume_A3": 14.3, "largest_move_of_the_host_A": 0.33, "guest_Bader_charge_e": -1.25, "segregation_energy_eV": -1.59}}, {"form": "off its site, 1.9 Å from the plane, with one Ni site (the tightest) left empty 1.7 Å away", "such_places_per_nm2": 1.14, "r²SCAN": {"site_without_the_guest": {"neighbours": "7 Si at a mean 2.29 Å", "Voronoi_volume_A3": 11.4}, "guest_off_that_site_A": 1.68, "guest_to_neighbours_A": {"Si": [2.28, 2.35, 2.38], "Ni": [2.32, 2.74], "N": [2.91, 3.27, 3.32]}, "guest_Voronoi_volume_A3": 15.4, "largest_move_of_the_host_A": 1.79, "guest_Bader_charge_e": -1.09, "segregation_energy_eV": -1.56}}], "lowest_form": {"segregation_energy_eV": {"r²SCAN": -2.57, "PBEsol": -2.26, "RPBE": -2.2}, "agreement": "The methods agree on the sign. In r²SCAN, PBEsol and RPBE the interface binds the guest. They span 0.37 eV, or 14% of the largest."}, "structure": {"about": "The lowest form at the interface, relaxed in r²SCAN, in Å, from the guest outwards. The interface is normal to z.", "cell": [[9.52, 3.298, 0.0], [-7.616, 6.596, 0.0], [-0.016, -0.353, 24.929]], "atoms": "P 0.00 0.00 0.00; Si -1.45 1.33 -1.15; Si -1.97 -0.68 0.94; Si 0.60 -1.97 -1.12; Si 0.36 2.26 0.81; Si 0.75 0.33 -2.69; N 1.01 -0.86 2.65; Si 2.50 1.19 -1.22; N 0.03 2.01 2.54; N -1.98 -0.30 2.63; Si 2.17 -1.88 1.72; Si -1.66 -3.00 0.23; Ni -3.39 0.38 -0.47; Ni -1.27 3.41 -0.37; Ti -0.35 0.32 3.66; Ni 2.55 -2.87 -0.29; Ni -1.21 1.31 -3.46; Ni 0.74 -1.83 -3.39; Si -3.20 -1.92 -1.28; Ni -1.24 -3.08 -2.17; Ni 2.28 3.26 -0.33; Ni 0.28 -4.04 -0.28; Si -3.20 2.50 0.71; Si -3.17 0.28 -2.71; N 2.91 1.49 2.61; N -0.93 -3.09 2.76; Si -1.22 -0.92 -4.14; Si 0.24 -4.04 1.84; Ni 4.47 0.20 -0.41; Si 4.14 0.40 1.77; Si -1.25 3.52 -2.64; N 3.62 -1.19 2.57; Ti 0.53 -2.36 3.95; Ti 2.44 -0.17 3.95; N -3.01 2.52 2.50; Ni 2.65 1.35 -3.59; N 1.74 -3.43 2.65; Si 2.62 -2.98 -2.58; Si 0.55 4.60 -1.17; Ti -2.32 -1.95 3.76; Ti 1.46 2.54 3.90; Si 0.69 2.42 -4.24; Ti -1.36 3.03 3.68; Ti -3.27 0.87 3.66; Si 4.47 -1.99 -1.00; Si 2.62 -0.86 -4.23; Si 2.55 3.49 -2.64; Ni -3.18 -1.90 -3.52; Si -5.10 -0.89 0.00; Si 4.49 0.22 -2.70; N -0.73 -1.28 5.04; N 1.17 0.92 5.07; N -1.65 1.42 4.97; Si -5.34 1.52 -0.99; N -4.97 0.32 2.76; Si 0.56 -4.06 -4.04; Si -3.15 2.44 -4.16; Ni 0.65 4.55 -3.48; N 2.17 -1.86 5.10; Ti 3.47 -3.00 3.85; Si -1.23 1.30 -5.74; Ni 4.52 -1.96 -3.45; Si 0.66 -1.96 -5.69; N -3.52 -0.76 5.07; N 5.52 0.83 2.76; N 0.21 3.62 5.08; Ni -5.10 1.41 -3.38; Ti 0.88 -0.72 6.30; Si 2.58 1.32 -5.83; N 0.22 -4.06 5.13; N 4.04 0.33 5.15; Ti -1.98 -0.21 6.25; Si 6.34 -1.38 0.93; Si -5.04 -0.78 -4.21; Ti -5.10 -1.29 4.01; Ti -0.05 2.00 6.32; Ti 5.31 -0.83 3.90; Si -6.39 -0.20 1.83; Ni -1.22 -0.88 -6.54; N -2.64 -3.53 5.09; Si -3.14 -1.97 -5.77; Ni 0.65 2.42 -6.56; N -4.45 1.98 5.09; Ti -1.04 -2.97 6.31; Ni 2.57 -0.91 -6.56; Ti 2.79 1.47 6.37; N 6.54 -1.81 2.63; Si 0.67 0.21 -7.29; Si 0.65 4.63 -5.74; Ti -2.92 2.52 6.32; Ti -6.05 1.48 4.03; Ti 1.86 -3.50 6.34; Ti 3.74 -1.30 6.36; N 5.01 -2.46 5.08; Si 4.49 -1.97 -5.74; N -0.36 0.39 7.55; Ni -3.15 2.40 -6.49; Si 6.45 -0.82 -4.12; Ni 0.63 -4.14 -6.49; Si -5.10 1.36 -5.69; Ti -3.90 -2.43 6.35; N 0.56 -2.39 7.49; Si -3.15 0.21 -7.27; N 2.49 -0.21 7.56; Ti -4.79 0.33 6.35; Si -1.26 -3.08 -7.28; N -7.54 0.95 2.65; N -2.29 -1.82 7.53; N 1.50 2.56 7.61; Si -1.26 3.52 -7.28; N -6.43 -0.19 5.15; Ni -5.04 -0.84 -6.51; N -3.20 0.89 7.59; Si 2.57 -3.10 -7.27; N -1.34 3.08 7.63; Si 2.57 3.54 -7.26; Si 4.47 0.25 -7.27; Ti -0.60 -1.25 8.70; N 3.46 -3.01 7.57; N -1.40 -4.59 7.57; Si -1.25 -0.91 -8.85; Ti 1.30 0.90 8.86; Ti 8.09 -1.37 3.88; Ti -1.60 1.41 8.88; Ni 6.37 -0.87 -6.53; Ti 2.14 -1.97 8.71; Si 0.65 2.40 -8.86; N -5.14 -1.30 7.60; Si 2.54 -0.93 -8.86; N 5.32 -0.78 7.61; Ti 6.57 -1.88 6.35; Ti -3.50 -0.72 8.83; Ti 0.16 -3.97 8.73; Ni 0.68 0.21 -9.61; Ti 0.27 3.72 8.91; Si -3.17 2.36 -8.83; Ti 4.06 0.29 8.85; Si 0.63 -4.19 -8.83; N -6.11 1.44 7.56; Ti -2.65 -3.41 8.85; N 1.01 -0.79 9.88; Ti -7.69 0.89 6.37; Ni -3.18 0.15 -9.57; Ti -4.55 1.91 8.85; N 0.03 2.00 9.95; Ni -1.31 -3.10 -9.61; N -1.84 -0.29 10.02; Si -5.07 -0.89 -8.81; Ni -1.28 3.49 -9.62; N -1.04 -2.81 9.88; Ni 2.55 -3.17 -9.60; Si -1.28 1.24 -10.30; Ti 4.94 -2.42 8.91; Ni 2.58 3.50 -9.56; Ni 4.42 0.23 -9.56; Si 0.64 -2.02 -10.33; N 2.91 1.47 10.11; N -2.95 2.45 9.95; N 1.75 -3.59 9.89; N 3.60 -1.37 10.05; Si 2.54 1.32 -10.45; Si 6.33 -0.90 -8.85; Ti -6.47 -0.17 8.84; N -3.94 -2.31 10.10; Si -3.21 -2.03 -10.46; N -4.86 0.24 10.10; Si 0.68 4.59 -10.32; Si -1.34 -1.59 11.19; Si 4.41 -1.97 -10.32; Si 2.22 -1.14 11.19; Si -5.05 1.25 -10.46; Si 0.43 1.97 11.63; Si 0.56 0.14 -11.99; N 6.55 -1.77 9.95; Si 0.85 -4.46 11.20; Si -5.13 -1.30 10.99; Si -3.16 2.12 11.63; Si -3.21 0.06 -11.92; Ni 2.48 0.97 12.17; Si -1.28 -3.19 -12.00; Si -1.30 3.44 -11.94; Ni -1.40 0.87 12.43; Ni 0.59 -2.40 12.39; Si 2.53 -3.12 -11.99; Si 2.59 3.47 -11.91; Si 4.35 0.20 -11.92; N -7.67 1.06 10.05; Ni -3.28 -2.45 12.17; Ni 0.66 4.13 12.41; Ni -5.06 0.86 12.17; Si 6.39 -1.42 11.63; Ni 4.41 -2.32 12.41"}, "run_times": ["relaxations with the learned potential PET-MAD, which propose the guest's sites, 2 runs (96 to 192 atoms): 67 to 375 s each on 16 vCPUs (Intel Xeon).", "r²SCAN relaxation, 11 runs (96 to 192 atoms): 94 to 1,195 s each on 8 vCPUs (AMD EPYC, Intel Xeon).", "r²SCAN single point, with a search for lower electronic states, in the DFT code, 2 runs (96 atoms): 442 to 1,199 s each on 8 vCPUs (AMD EPYC, Intel Xeon).", "PBEsol stresses of the perfect crystal, for its lattice, in the DFT code (3 atoms): 6 s on 16 vCPUs (AMD EPYC).", "PBEsol single point, with a search for lower electronic states, in the DFT code, 2 runs (96 atoms): 180 to 231 s each on 8 vCPUs (AMD EPYC).", "RPBE stresses of the perfect crystal, for its lattice, in the DFT code (3 atoms): 6 s on 16 vCPUs (AMD EPYC).", "RPBE single point, with a search for lower electronic states, in the DFT code, 2 runs (96 atoms): 273 to 277 s each on 8 vCPUs (AMD EPYC).", "r²SCAN single point, with a search for lower electronic states, in the DFT code (192 atoms): 48 s on one H100.", "r²SCAN single point, with a search for lower electronic states, in the DFT code, 6 runs (192 atoms): 670 to 1,135 s each on 16 vCPUs (AMD EPYC, Intel Xeon).", "PBEsol single point, with a search for lower electronic states, in the DFT code (192 atoms): 506 s on 16 vCPUs (AMD EPYC).", "PBEsol single point, with a search for lower electronic states, in the DFT code (192 atoms): 30 s on one H100.", "RPBE single point, with a search for lower electronic states, in the DFT code (192 atoms): 376 s on 16 vCPUs (AMD EPYC).", "RPBE single point, with a search for lower electronic states, in the DFT code (192 atoms): 27 s on one H100."]}